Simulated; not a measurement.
{"film": "amorphous Ga–Zn oxide (Ga:Zn = 1:2)", "defect": "one N in place of an O", "series": "N atoms in place of O in amorphous Ga–Zn oxide (Ga:Zn = 1:2), from site to site", "method": "Plane-wave PAW DFT in our DFT code, at the one k-point (¼, ¼, ¼) and at the film's own fixed lattice. r²SCAN found the structures, with the middle of a smooth cutoff at 330 eV in the searches and then at 540 eV. HSE06, DD-PBE0 and HISS are single points at those structures, at 510 eV. DD-PBE0 has 1/ε∞ = 0.302 of exact exchange, by the film's calculated ε∞, and HISS is a double range-separated hybrid. An even number of electrons was relaxed without spin, and then tested for a lower magnetic state in r²SCAN, but not in the hybrids. \"HSE06, relaxed\" is no single point, but has each structure converged again in HSE06. At each charge DFT relaxed starting structures about the site. Where a first round of those gave a form of the wanted sort, with an even number of electrons, a learned potential proposed more. The lowest form of that sort was taken, which needn't be the lowest in the cell. Where hops were searched, it then settled, step by step, into any lower minimum that it reaches with its charge kept, either over less than 0.2 eV or, if that minimum is no hop away, by a way no higher than its lowest hop. The film wasn't annealed about it. At −1 it's the ion N³⁻ at the chosen O's site, or within 2.5 Å of it. At 0 that N has one hole, and at +1 it's bonded to a neighbouring O, wherever the two then lie. A lone N with two holes, or one that is bonded to several O, wasn't searched. A single hole counts as trapped if two atoms have at least 0.45 of its spin in r²SCAN, by Hirshfeld's moments. r²SCAN tends to spread a hole, and to distort the film too little about it. It may find none where a hybrid would, and the hybrids' single points may bind one too weakly. That, or a missed form, would make the correlation energy U too low. A formation energy has the Fermi level at the same method's conduction edge, counts N from ½N₂ and O from ½O₂ at rest, and has Kumagai and Oba's correction for a charge's images. A level (q/q′) is the Fermi level at which those charges' lowest forms tie. Unless they say otherwise, levels are counted from the same method's conduction edge in the perfect cell, with its atoms at rest, so a positive one is in the band. The valence edge is that cell's highest filled level, and a level under it means that the holes would rather be in the band. Two charges' forms may lie at different places, and what is calculated from both then includes the energy of that move. The edges are from a 2×2×2 mesh through Γ. Electrons that spread over more than a quarter of the atoms are the band's, and give no value. Atoms' charges and spins, lengths and harmonic wavenumbers are r²SCAN's, the last with all but the defect's own atoms held. A free energy adds the ideal gases, those atoms' modes and an O₂'s spin states, less the chosen O's three modes for each O of the film that those atoms include or replace, and no other change in the film's vibrations or edges. To see whether the glass itself had relaxed, each of r²SCAN's forms was undone and relaxed, which can miss a gain. A form one hop away wasn't, and may include one. It's the end of a hop that was recorded, and others may end lower. In, Ga and Zn count as bonded to O, F or N within 2.65, 2.35 and 2.5 Å, and to Cl within 0.35 more. Two anions are bonded within 2.1 Å, or 2.3 with Cl. A metal's count of O leaves out an added O₂. Its bond to O is broken or made if it passes that length by 0.15 Å on both sides. Coordinates are in Å from the middle of the defect's anions, or from the O that has most of a lone hole, as are a form's distances to the chosen site and to other forms. The film's change leaves out any atom that is added or taken out, with its bonds.", "film's_making": "The film is modelled by 7 cubic, periodic and stoichiometric cells of 156 atoms, with no surface and no hydrogen of their own. A learned potential cooled each from a melt, at 30 K/ps from 1,900 to 700 K, at no pressure. Most compositions were cooled more slowly, but those like this one then tend to crystallise. 1 more of this film's cells was dropped for beginning to crystallise. r²SCAN relaxed the cells to zero pressure, though a cube keeps a shear stress of about 1 GPa, and aged them: it put a vacancy (neutral, and +2) or a proton at each O, or a hydride beside each metal atom, relaxed, undid that and relaxed again, and kept any form that was over 0.04 eV lower with no O–O or metal–metal bond. A wider search can still find lower ones. A sputtered or ALD film isn't made so, and its structure may differ.", "known_errors": "At 30 sites of ten such defects in three compositions, r²SCAN's search was repeated with up to twice the starts and other random shakes. Of their 55 forms, 51 kept their energy within 0.05 eV. The other four differed by 0.3 to 0.5 eV (20 to 35% of r²SCAN's mean gap), two each way, so a search can miss a lower form. In cells four times as large, relaxed again in r²SCAN at the lower cutoff and with no new search, 55 formation energies moved by 0.13 eV, and 39 levels by 0.12 (root mean squares; both about 9% of that gap). Those of charged added O, of two holes and of two trapped electrons moved by up to 0.5. At the same structures, 16 r²SCAN levels differed in VASP by 0.04 eV, and 47 formation energies by 0.08 (root mean squares; 3 and 6% of that gap). From each method's conduction edge, 27 two-electron levels of added O, and of N, F or Cl in an O's place, lay on average 0.60 eV higher in r²SCAN than in the RPA with G₀W₀'s edge, and 0.42 higher in HSE06 (20 and 14% of G₀W₀'s gap). DD-PBE0's and HISS's differed from the RPA's by 2 and 4% of it (root mean squares).", "lab_check": "No energy or level of this defect in an amorphous film was compared with a measurement, so those and their trends with composition are unchecked. In crystals, the enthalpies of making Zn₃N₂, GaN and InN from their metals' oxides and N₂, with O₂ given off, were compared with measured ones, at 298 K and with r²SCAN's harmonic modes. HSE06's were 8% too low (0.39 eV for each N; a root mean square), which misses our bar of 0.2 eV, DD-PBE0's 8%, r²SCAN's 6% and HISS's 3%. HSE06's changes between metals were off by 22% of the measured changes, within our bar of 50%. In crystalline ZnO, the (0/−1) level's depth under the conduction edge was compared with a measured optical threshold. HSE06's was 45% too shallow (0.95 eV), which misses our bar of 0.3 eV, r²SCAN's 72%, DD-PBE0's 30% and HISS's 27%, though a threshold can overstate a level's depth. There HSE06 puts most of the neutral form's hole on N, as is observed. The level's change between oxides is unchecked. HSE06's gap of amorphous InGaZnO₄ is 21% under measured ones, and DD-PBE0's and HISS's are 8 to 9% over.", "cell": {"atoms": "Ga24 Zn48 O84", "side_Å": 12.67, "film's_density_g/cm³": 5.14}, "site": "cell 5, site 113 (GaZn2), an O that was chosen at random, apart from its cell's others", "that_O_in_the_perfect_film": {"its_metals_(and_how_many_O_each_has)": "Ga at 1.77 Å (4 O), Zn at 1.90 Å (4 O), Zn at 1.96 Å (4 O)", "Bader_charge_e": -1.3, "electron's_potential_energy_over_the_mean_at_O_eV": 0.59, "atoms_within_3.5_Å_of_it_xyz": "O 0.00 0.00 0.00; Ga -0.45 -0.85 -1.48; Zn -0.76 1.15 1.31; Zn 1.72 0.93 0.04; O 0.77 2.39 0.85; O -1.86 -2.01 -0.92; O 0.63 -2.48 1.42; O -1.42 0.29 -2.58; O 2.45 -0.17 1.66; O -0.16 -0.01 3.04; Ga 1.21 -1.20 2.55; O -3.06 0.73 -0.13; O 0.70 -1.91 -2.44; O 3.00 -0.02 -1.09; Zn -1.07 -2.98 0.70; O 0.95 2.61 -2.02"}, "cell's_gap_eV": {"r²SCAN": 1.56, "HSE06": 2.77, "DD-PBE0": 3.98, "HISS": 3.66, "HSE06, relaxed": 2.79}, "calculated_static_permittivity_in_the_correction": 10.6, "charges": [{"charge": "+1", "starting_structures": "33", "it_is": "N bonded to an O", "bonds": ["O–N at 1.526 Å"], "its_anions": [{"atom": "O", "its_metals_(and_how_many_O_each_has)": "Ga at 1.93 Å (4 O), Zn at 2.03 Å (4 O)", "Bader_charge_e": -0.91}, {"atom": "N", "its_metals_(and_how_many_O_each_has)": "Ga at 1.87 Å (3 O), Zn at 1.99 Å (3 O), Zn at 2.05 Å (3 O)", "Bader_charge_e": -0.91}], "from_the_chosen_site_Å": 1.18, "film's_change": {"furthest_move": "O by 0.99 Å", "move_over_0.5_Å": "1 O", "bonds_broken": "1 Zn–O", "bonds_made": "1 Zn–O"}, "atoms_within_3.5_Å_xyz": "O 0.19 -0.65 0.35; N -0.19 0.65 -0.35; Ga -0.68 0.08 -2.06; Ga 1.02 -0.02 1.98; Zn -1.29 -2.01 0.07; Zn -1.08 2.01 0.80; Zn 1.40 1.92 -0.57; O 2.25 0.99 1.09; O -0.40 1.02 2.58; O -2.14 -1.08 -1.55; Zn 3.13 -0.28 -0.24; O 0.47 -0.96 -3.04; O -2.08 -1.83 1.82; O 2.73 1.02 -1.69; O 0.35 3.35 0.22", "its_own_atoms'_wavenumbers_cm⁻¹": [784, 735, 550, 462, 340, 273], "highest_filled_Kohn–Sham_level,_where_it's_over_the_valence_edge_and_lies_at_the_defect,_from_the_conduction_edge_eV": {"HSE06": -2.55, "DD-PBE0": -3.75, "HISS": -3.44, "HSE06, relaxed": -2.47}, "formation_energy_eV": {"r²SCAN": 5.27, "HSE06": 5.5, "DD-PBE0": 6.07, "HISS": 6.14, "HSE06, relaxed": 5.5}, "of_which_the_images'_correction_in_r²SCAN_eV": 0.14, "to_add_for_a_free_energy_eV": {"against": "1 bar of N₂ and 0.2 bar of O₂", "100 °C": -0.05}}, {"charge": "0", "starting_structures": "8, of which 1 shared their charge with a band, or had no bond to hold it", "its_anions": [{"atom": "N", "its_metals_(and_how_many_O_each_has)": "Ga at 1.82 Å (3 O), Zn at 1.91 Å (3 O), Zn at 1.95 Å (3 O)", "Bader_charge_e": -1.15, "spin": 0.76}], "atoms_with_at_least_0.1_of_the_hole's_spin": [{"atom": "N", "its_metals_(and_how_many_O_each_has)": "Ga at 1.82 Å (3 O), Zn at 1.91 Å (3 O), Zn at 1.95 Å (3 O)", "Bader_charge_e": -1.15, "spin": 0.76, "is_the_defect's_own_atom": true}], "from_the_chosen_site_Å": 0.06, "film's_change": {"furthest_move": "O by 0.26 Å"}, "atoms_within_3.5_Å_xyz": "N 0.00 0.00 0.00; Ga -0.43 -0.96 -1.49; Zn -0.72 1.09 1.39; Zn 1.75 0.87 0.05; O 0.82 2.39 0.88; O 0.63 -2.35 1.26; O -1.40 0.21 -2.57; O -1.86 -2.10 -0.95; O 2.49 -0.19 1.68; Ga 1.25 -1.22 2.55; O -0.12 -0.06 3.11; O -3.10 0.67 -0.13; O 3.06 -0.07 -1.08; O 0.73 -2.00 -2.45; Zn -1.09 -3.04 0.70; O 0.96 2.54 -2.00", "formation_energy_eV": {"r²SCAN": 4.48, "HSE06": 4.59, "DD-PBE0": 4.6, "HISS": 4.68, "HSE06, relaxed": 4.58}}, {"charge": "−1", "starting_structures": "25", "it_is": "a nitride ion", "its_anions": [{"atom": "N", "its_metals_(and_how_many_O_each_has)": "Ga at 1.83 Å (3 O), Zn at 1.92 Å (3 O), Zn at 1.96 Å (3 O), Zn at 1.99 Å (3 O)", "Bader_charge_e": -1.56}], "from_the_chosen_site_Å": 0.5, "film's_change": {"furthest_move": "Zn by 0.99 Å", "move_over_0.5_Å": "2 Zn and 1 O", "bonds_broken": "2 Zn–O"}, "atoms_within_3.5_Å_xyz": "N 0.00 0.00 0.00; Ga -0.41 -0.40 -1.74; Zn -0.69 1.45 1.05; Zn -0.55 -1.73 0.73; Zn 1.72 1.00 0.01; O -1.85 -1.61 -1.35; O 0.90 2.66 0.63; O 0.08 0.33 3.00; O 2.65 0.09 1.60; O 0.98 -2.36 1.76; Ga 1.49 -0.85 2.66; O 0.73 -1.39 -2.79; O -1.43 0.77 -2.80; O -3.06 1.13 -0.44; O 3.10 0.32 -1.21", "its_own_atoms'_wavenumbers_cm⁻¹": [757, 568, 461], "highest_filled_Kohn–Sham_level,_where_it's_over_the_valence_edge_and_lies_at_the_defect,_from_the_conduction_edge_eV": {"r²SCAN": -1.07, "HSE06": -2.12, "DD-PBE0": -3.29, "HISS": -2.91, "HSE06, relaxed": -2.14}, "formation_energy_eV": {"r²SCAN": 4.01, "HSE06": 3.8, "DD-PBE0": 3.37, "HISS": 3.74, "HSE06, relaxed": 3.78}, "of_which_the_images'_correction_in_r²SCAN_eV": 0.13, "to_add_for_a_free_energy_eV": {"against": "1 bar of N₂ and 0.2 bar of O₂", "100 °C": -0.05}}], "between_the_charges'_forms_in_r²SCAN_Å": {"+1 and 0": 1.2, "+1 and −1": 0.8, "0 and −1": 0.5}, "levels_from_the_conduction_edge_eV": {"(+1/−1)": {"r²SCAN": -0.63, "HSE06": -0.85, "DD-PBE0": -1.35, "HISS": -1.2, "HSE06, relaxed": -0.86}, "(+1/0)": {"r²SCAN": -0.79, "HSE06": -0.91, "DD-PBE0": -1.47, "HISS": -1.46, "HSE06, relaxed": -0.91}, "(0/−1)": {"r²SCAN": -0.47, "HSE06": -0.79, "DD-PBE0": -1.24, "HISS": -0.94, "HSE06, relaxed": -0.8}}, "those_levels_over_the_valence_edge_eV": {"(+1/−1)": {"r²SCAN": 0.93, "HSE06": 1.92, "DD-PBE0": 2.63, "HISS": 2.46, "HSE06, relaxed": 1.94}, "(+1/0)": {"r²SCAN": 0.77, "HSE06": 1.86, "DD-PBE0": 2.51, "HISS": 2.2, "HSE06, relaxed": 1.88}, "(0/−1)": {"r²SCAN": 1.08, "HSE06": 1.98, "DD-PBE0": 2.75, "HISS": 2.72, "HSE06, relaxed": 1.99}}, "correlation_energy_U,_the_second_electron's_level_less_the_first's_eV": {"r²SCAN": 0.31, "HSE06": 0.12, "DD-PBE0": 0.23, "HISS": 0.53, "HSE06, relaxed": 0.11}, "stablest_of_these_charges_at_the_conduction_edge,_before_any_hop": {"r²SCAN": "−1", "HSE06": "−1", "DD-PBE0": "−1", "HISS": "−1", "HSE06, relaxed": "−1"}, "those_methods_agree_on_it": true, "formation_energy_of_this_site's_bare_vacancy,_before_any_settling_elsewhere,_by_charge_eV": {"+2": {"r²SCAN": 4.37, "HSE06": 4.84, "DD-PBE0": 5.99, "HISS": 6.08, "HSE06, relaxed": 4.85}, "0": {"r²SCAN": 3.44, "HSE06": 3.26, "DD-PBE0": 3.37, "HISS": 3.7, "HSE06, relaxed": 3.26}}, "energy_of_filling_it_from_½N₂,_with_electrons_at_the_conduction_edge_eV": {"from charge 0 to −1": {"r²SCAN": 0.57, "HSE06": 0.54, "DD-PBE0": 0.0, "HISS": 0.04, "HSE06, relaxed": 0.52}, "from charge +2 to −1": {"r²SCAN": -0.36, "HSE06": -1.04, "DD-PBE0": -2.62, "HISS": -2.33, "HSE06, relaxed": -1.07}}, "note_on_the_runs": "A run of rough relaxations has up to four, with the time of all and the steps of the longest.", "run_times": ["rough r²SCAN relaxations of a search, in our DFT code, 28 runs (156 atoms): 50 to 947 s each on 4 vCPUs (AMD EPYC, Intel Xeon).", "relaxations with a learned potential, and not DFT, 2 runs (156 atoms): 5 to 6 s each on one shared H100.", "r²SCAN relaxation and single point, in our DFT code, 4 runs (156 atoms): 117 to 291 s each on 8 vCPUs (AMD EPYC, Intel Xeon).", "single points in HSE06, DD-PBE0, HISS, with the search for lower states, in our DFT code, 4 runs (156 atoms): 39 to 86 s each on one H100.", "HSE06 relaxation and single point, in our DFT code, 4 runs (156 atoms): 21 to 44 s each on one H100.", "r²SCAN force constants by finite differences, in our DFT code, 3 runs (156 atoms): 205 to 436 s each on 8 vCPUs (AMD EPYC, Intel Xeon).", "the molecule N₂ in each method, with its modes, in our DFT code (2 atoms): 148 s on 8 vCPUs (AMD EPYC).", "the molecule O₂ in each method, in our DFT code (2 atoms): 43 s on one H200.", "single points in r²SCAN, HSE06, DD-PBE0, HISS, with the search for lower states, in our DFT code (156 atoms): 116 s on one H100.", "single points in HSE06, with the search for lower states, in our DFT code (156 atoms): 42 s on one H100."]}